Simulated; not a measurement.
{"material": "amorphous SiO₂/largely crystalline HfO₂ with an oxide layer of 50% Nd and 50% U, at 3.6×10¹⁴ cations/cm²", "family": "thinner and thicker dipole layers between amorphous silica and largely crystalline hafnia", "design": {"dopant": "U", "codopant": "Nd", "share": 50, "cations": 4}, "added_cations_1e14_per_cm2": {"Nd": 1.81, "U": 1.81}, "method": "Learned potentials made this structure. NEP89 quenched the two films, and PET-MAD relaxed them, and then, with every mass set to 25 u, melted the middle of the stack at 5000 K, held it at 3200 K for 4.5 ps, cooled it to 1400 K in 9 ps and then to 100 K, and relaxed it. r²SCAN in our DFT code at 500 eV (PAW, Γ point, dipole correction) then relaxed it for up to 12 steps, towards 0.12 eV/Å. Atoms tagged 0 stayed where the potentials put them, and those tagged 2 moved as one body. The undoped stacks' and crystalline oxides' values were calculated beforehand in our DFT code, with the same PAW files. A threshold shift is the vacuum step of a blank, which is the same stack with a layer of HfO₂, less this stack's. The learned potential is poor for open 4f shells, so it melted La in place of Nd, and only the DFT relaxation tells the two apart. There Nd is trivalent, with its 4f electrons held in the core, so their levels are left out of the gap. The blank's layer has as many cations as this one. What HSE06 adds to the blank is taken from a blank with eight. No cell was tested for whether bonds still join the silica to the hafnia.", "check_against_measurements": "At this dose the method failed its check. With La, Al and Y, mean shifts from the blank were 0.165 V off, where predicting no shift gives 0.166, though the three came out in the measured order. From the stack with no layer, which wasn't the check's zero, they were 0.05 V off. The measured values were interpolated or scaled from other doses, and the other elements and quantities are unchecked at this one. No measured shift was compared for Nd. No measured shift was compared for U.", "limits": "There is no silicon channel, gate metal or fixed charge, and the layer was put at the interface by hand. The potentials have no explicit long-range electrostatics. PET-MAD's energies favour large dipoles more than r²SCAN's do, so it probably exaggerates differences between layers. The slab's free faces can set its gap. The melt's height is fixed by an assumed volume for each oxide, which the added thickness mostly repeats.", "note": "This is one small glass. Its step scatters from glass to glass by 0.6 to 1.2 V, depending on the layer, so only the mean of many is a prediction. A state's shares are as our DFT code divides it among the atoms, and another division would give other shares.", "caution": "Some of these results are doubtful; see the notes after them.", "zero_of_the_shifts": "The blank only adds HfO₂ to HfO₂, which should shift nothing, yet its vacuum step lies 0.21 ± 0.05 V from that of the stack with no layer, for an unknown cause. So the zero of these shifts is unsure by about that much, and those from the blank were mostly more negative than the measured ones.", "threshold_shift_of_all_cells_V": {"mean": -0.228, "standard_error": 0.063, "cells": 125, "mean_from_the_stack_with_no_layer": -0.016}, "r2SCAN": {"vacuum_step_hafnia_less_silica_eV": -1.928, "slab_gap_eV": 1.622, "highest_filled_state_shares": {"Si": 0.0, "O": 0.93, "Hf": 0.06, "Nd": 0.0, "U": 0.01}, "lowest_empty_state_shares": {"Si": 0.0, "O": 0.08, "Hf": 0.0, "Nd": 0.0, "U": 0.91}, "threshold_shift_V": 0.748, "largest_force_left_eV_per_angstrom": 0.091, "dopants": {"Nd": {"effective_coordination_number": 4.82, "oxygen_bond_angstrom": 2.346, "share_of_its_oxygens_on_Si": 0.64, "share_of_its_oxygens_on_Hf": 0.27}, "U": {"effective_coordination_number": 5.0, "oxygen_bond_angstrom": 2.04, "share_of_its_oxygens_on_Si": 0.64, "share_of_its_oxygens_on_Hf": 0.18}}, "Si_O_Si_bridges": 40, "oxygens_on_one_Si": 16, "O_O_bonds": 0}, "structure_from_the_learned_potentials": {"cell_angstrom": [10.5, 10.5, 28.0], "elements": "Si O O O O O O O O O Si Si O Si O O O O O Si O O Si Si Si O O Si O O O O O Si Si Si Si O O O Si O Si O O Si O Si O O O O O O O Si Si O O Si O Si Si O O Si O O O O O Si Hf Hf O Hf Hf O O O Hf O Hf O O O O O O O O O O O Hf Hf O O O O O O O O O O O Hf O O O Hf O Hf Hf O Hf O O Hf O Hf Hf O O Hf O O Hf O O Hf Hf O Hf O O O Hf O Hf O O Hf O O O O O O O Nd O O Nd U U", "tags": "0100100000001111101000011001101000111101010101101010101100100110000111101112121222122222222111221122211212211212121112121222111221112121111212211111111111111", "positions_angstrom": [[1.001, 0.464, 6.139], [0.879, 9.523, 10.275], [0.733, 9.462, 5.513], [10.414, 1.648, 5.798], [4.09, 9.113, 14.207], [9.079, 9.995, 8.477], [3.467, 5.588, 7.352], [7.79, 6.24, 5.151], [2.524, 7.428, 5.526], [0.857, 7.606, 7.464], [3.625, 1.691, 6.603], [9.263, 5.832, 5.734], [10.222, 1.85, 12.268], [4.461, 9.788, 12.757], [9.108, 3.216, 14.142], [4.37, 4.206, 14.565], [7.37, 5.252, 13.868], [1.061, 4.887, 7.701], [4.635, 1.867, 10.046], [0.24, 6.236, 8.094], [2.949, 3.075, 7.09], [9.174, 3.035, 7.831], [0.988, 7.881, 5.862], [8.082, 4.235, 14.914], [3.397, 2.849, 10.546], [4.939, 6.402, 5.203], [7.831, 2.153, 5.773], [0.437, 2.248, 10.835], [0.118, 6.316, 9.697], [4.55, 7.909, 7.283], [7.76, 2.5, 10.174], [6.599, 3.22, 7.831], [0.977, 0.293, 7.745], [2.572, 4.368, 7.964], [10.456, 2.384, 13.814], [0.079, 10.384, 9.067], [0.013, 5.294, 10.963], [7.554, 9.412, 10.415], [10.41, 6.859, 5.142], [5.125, 8.43, 11.985], [3.802, 6.824, 6.318], [7.78, 4.848, 9.52], [9.294, 2.764, 6.207], [1.301, 3.298, 13.775], [5.089, 1.95, 5.935], [4.532, 8.225, 10.463], [3.023, 4.019, 9.464], [7.906, 3.385, 8.808], [0.092, 3.754, 10.404], [3.947, 0.714, 7.836], [6.796, 3.392, 15.541], [9.305, 6.053, 7.358], [10.191, 1.244, 9.847], [6.349, 5.993, 7.313], [1.312, 5.48, 11.91], [5.162, 3.307, 15.674], [7.565, 9.588, 8.807], [6.233, 4.165, 5.376], [1.52, 8.441, 12.92], [6.339, 5.727, 5.706], [6.504, 0.295, 8.581], [4.954, 0.558, 9.066], [1.99, 8.998, 11.446], [2.498, 0.951, 5.691], [7.126, 8.416, 7.788], [6.422, 2.822, 6.244], [9.533, 4.225, 5.482], [9.156, 5.435, 11.789], [5.437, 7.221, 9.573], [2.027, 1.989, 10.765], [4.588, 9.689, 9.791], [5.906, 7.376, 8.018], [1.94, 2.895, 18.682], [8.621, 2.904, 18.744], [1.638, 5.998, 14.778], [8.788, 7.034, 22.43], [5.34, 8.344, 18.701], [1.784, 8.288, 20.845], [2.327, 9.191, 16.595], [1.788, 0.313, 21.04], [3.537, 9.7, 21.329], [5.287, 8.288, 20.848], [10.47, 5.118, 17.202], [0.04, 5.884, 22.853], [3.537, 3.077, 22.8], [8.787, 5.561, 21.044], [0.037, 8.324, 22.802], [5.286, 3.037, 20.844], [7.033, 3.076, 22.8], [7.037, 8.326, 22.805], [3.538, 0.637, 22.854], [9.526, 6.321, 18.374], [3.485, 4.332, 19.199], [8.78, 9.251, 17.144], [3.538, 4.449, 21.329], [0.037, 9.698, 21.332], [3.422, 9.66, 19.055], [3.696, 7.099, 18.679], [0.038, 3.075, 22.798], [7.036, 0.636, 22.859], [1.788, 3.038, 20.844], [7.042, 9.547, 19.262], [2.938, 7.902, 10.626], [3.538, 5.886, 22.856], [3.99, 6.872, 15.852], [8.786, 8.288, 20.848], [5.289, 0.312, 21.04], [10.034, 0.992, 16.649], [1.896, 4.146, 17.124], [5.286, 5.563, 21.041], [1.465, 6.656, 17.456], [7.037, 9.699, 21.334], [4.525, 1.842, 16.022], [1.789, 7.033, 22.427], [5.312, 3.226, 18.772], [9.759, 2.99, 17.026], [7.276, 0.139, 17.407], [8.786, 0.312, 21.045], [5.348, 9.814, 17.209], [5.288, 1.784, 22.428], [6.715, 1.929, 18.227], [8.787, 1.784, 22.429], [5.287, 7.034, 22.43], [7.036, 5.887, 22.854], [9.041, 1.006, 18.494], [3.533, 0.402, 17.208], [1.547, 1.232, 17.552], [0.038, 0.636, 22.854], [1.788, 1.785, 22.427], [3.571, 6.572, 13.256], [0.109, 9.055, 19.139], [1.864, 8.362, 18.525], [7.036, 4.449, 21.329], [6.8, 7.222, 18.193], [0.038, 4.449, 21.328], [4.903, 4.25, 17.046], [7.064, 4.214, 19.243], [3.692, 3.656, 11.914], [8.664, 8.037, 18.685], [1.79, 5.563, 21.037], [2.514, 7.908, 14.711], [3.533, 8.327, 22.799], [8.786, 3.038, 20.845], [3.318, 5.683, 17.32], [8.2, 0.902, 15.882], [0.058, 3.953, 19.148], [5.959, 5.866, 11.837], [5.627, 0.36, 12.773], [8.945, 5.167, 15.915], [3.081, 10.159, 11.941], [3.772, 1.827, 18.658], [5.703, 6.836, 14.003], [0.238, 1.156, 14.787], [6.839, 2.911, 12.546], [7.612, 0.741, 11.756], [2.609, 4.821, 13.38], [7.232, 4.468, 11.569]]}, "structure_after_r2SCAN": {"cell_angstrom": [10.5, 10.5, 28.0], "elements": "Si O O O O O O O O O Si Si O Si O O O O O Si O O Si Si Si O O Si O O O O O Si Si Si Si O O O Si O Si O O Si O Si O O O O O O O Si Si O O Si O Si Si O O Si O O O O O Si Hf Hf O Hf Hf O O O Hf O Hf O O O O O O O O O O O Hf Hf O O O O O O O O O O O Hf O O O Hf O Hf Hf O Hf O O Hf O Hf Hf O O Hf O O Hf O O Hf Hf O Hf O O O Hf O Hf O O Hf O O O O O O O Nd O O Nd U U", "tags": "0100100000001111101000011001101000111101010101101010101100100110000111101112121222122222222111221122211212211212121112121222111221112121111212211111111111111", "positions_angstrom": [[1.001, 0.464, 6.139], [0.874, 9.54, 10.257], [0.733, 9.462, 5.513], [10.414, 1.648, 5.798], [4.091, 9.098, 14.15], [9.079, 9.995, 8.477], [3.467, 5.588, 7.352], [7.79, 6.24, 5.151], [2.524, 7.428, 5.526], [0.857, 7.606, 7.464], [3.625, 1.691, 6.603], [9.263, 5.832, 5.734], [10.18, 1.813, 12.184], [4.476, 9.772, 12.71], [9.136, 3.244, 13.981], [4.506, 4.282, 14.346], [7.413, 5.29, 13.776], [1.061, 4.887, 7.701], [4.616, 1.843, 10.042], [0.24, 6.236, 8.094], [2.949, 3.075, 7.09], [9.174, 3.035, 7.831], [0.988, 7.881, 5.862], [8.112, 4.229, 14.794], [3.373, 2.816, 10.511], [4.939, 6.402, 5.203], [7.831, 2.153, 5.773], [0.408, 2.248, 10.77], [0.122, 6.351, 9.686], [4.55, 7.909, 7.283], [7.779, 2.51, 10.184], [6.599, 3.22, 7.831], [0.977, 0.293, 7.745], [2.572, 4.368, 7.964], [10.464, 2.353, 13.714], [0.072, 10.382, 9.044], [0.041, 5.313, 10.924], [7.55, 9.432, 10.42], [10.41, 6.859, 5.142], [5.12, 8.395, 11.954], [3.802, 6.824, 6.318], [7.791, 4.854, 9.515], [9.294, 2.764, 6.207], [1.3, 3.275, 13.661], [5.089, 1.95, 5.935], [4.522, 8.203, 10.427], [3.016, 4.013, 9.463], [7.906, 3.385, 8.808], [0.054, 3.767, 10.388], [3.947, 0.714, 7.836], [6.853, 3.342, 15.362], [9.305, 6.053, 7.358], [10.172, 1.262, 9.773], [6.349, 5.993, 7.313], [1.369, 5.478, 11.82], [5.222, 3.297, 15.427], [7.565, 9.588, 8.807], [6.233, 4.165, 5.376], [1.499, 8.467, 12.87], [6.339, 5.727, 5.706], [6.504, 0.295, 8.581], [4.955, 0.544, 9.057], [1.989, 9.009, 11.398], [2.498, 0.951, 5.691], [7.126, 8.416, 7.788], [6.422, 2.822, 6.244], [9.533, 4.225, 5.482], [9.209, 5.507, 11.783], [5.44, 7.196, 9.566], [1.994, 1.975, 10.725], [4.594, 9.669, 9.77], [5.906, 7.376, 8.018], [1.998, 2.841, 18.409], [8.688, 2.874, 18.449], [1.612, 5.957, 14.685], [8.864, 6.998, 22.147], [5.416, 8.324, 18.413], [1.861, 8.252, 20.563], [2.312, 9.167, 16.371], [1.864, 0.278, 20.758], [3.613, 9.665, 21.047], [5.363, 8.253, 20.565], [10.576, 5.097, 16.999], [0.116, 5.848, 22.571], [3.613, 3.042, 22.518], [8.864, 5.526, 20.761], [0.113, 8.288, 22.52], [5.362, 3.002, 20.562], [7.109, 3.04, 22.517], [7.113, 8.291, 22.522], [3.615, 0.602, 22.571], [9.68, 6.398, 18.134], [3.552, 4.292, 18.938], [8.949, 9.31, 16.862], [3.614, 4.413, 21.047], [0.113, 9.663, 21.049], [3.502, 9.632, 18.78], [3.794, 7.069, 18.478], [0.114, 3.04, 22.516], [7.112, 0.601, 22.576], [1.864, 3.003, 20.562], [7.108, 9.53, 18.97], [2.926, 7.902, 10.588], [3.614, 5.851, 22.574], [4.05, 6.839, 15.667], [8.862, 8.253, 20.565], [5.365, 0.277, 20.757], [10.091, 0.786, 16.485], [1.983, 4.106, 16.875], [5.362, 5.527, 20.758], [1.574, 6.632, 17.245], [7.113, 9.663, 21.051], [4.535, 1.844, 15.716], [1.865, 6.998, 22.145], [5.384, 3.196, 18.508], [9.878, 2.882, 16.808], [7.297, 0.146, 17.115], [8.862, 0.276, 20.762], [5.389, 9.8, 16.929], [5.364, 1.748, 22.145], [6.756, 1.919, 17.9], [8.863, 1.749, 22.147], [5.363, 6.998, 22.147], [7.112, 5.852, 22.571], [9.027, 0.968, 18.269], [3.58, 0.382, 16.921], [1.605, 1.162, 17.329], [0.114, 0.601, 22.572], [1.864, 1.75, 22.145], [3.488, 6.569, 13.111], [0.195, 9.116, 18.879], [1.933, 8.333, 18.316], [7.112, 4.414, 21.046], [6.906, 7.258, 17.846], [0.114, 4.414, 21.046], [4.957, 4.223, 16.8], [7.128, 4.186, 18.96], [3.662, 3.607, 11.892], [8.749, 8.069, 18.402], [1.866, 5.528, 20.755], [2.489, 7.9, 14.603], [3.609, 8.292, 22.517], [8.862, 3.002, 20.563], [3.395, 5.648, 17.136], [8.257, 0.878, 15.616], [0.135, 3.972, 18.88], [5.914, 5.755, 11.774], [5.643, 0.333, 12.729], [8.961, 5.105, 15.839], [3.098, 10.154, 11.897], [3.838, 1.801, 18.351], [5.626, 6.772, 13.837], [0.283, 1.103, 14.64], [6.778, 2.926, 12.507], [7.591, 0.765, 11.722], [2.618, 4.794, 13.295], [7.334, 4.469, 11.571]]}, "notes_on_the_results": {"known_limit": "Where our DFT code holds a lanthanide's 4f shell in the core, it uses pslibrary's PAW files with an added f projector. That projector was set by agreement with VASP, so a repeat in VASP isn't wholly independent. "}, "run_times": ["melt and quench of 2 cells with the learned potential PET-MAD, 64 runs (157 atoms): 1,991 to 5,179 s each on 4 vCPUs (AMD EPYC, Intel Xeon).", "r²SCAN relaxation in our DFT code, 126 runs (157 atoms): 367 to 2,082 s each on 16 vCPUs (AMD EPYC, Intel Xeon).", "HSE06 single point in our DFT code, 4 runs (157 atoms): 545 to 947 s each on 16 vCPUs (AMD EPYC)."]}